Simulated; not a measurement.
{"formula": "Li2TaSbO6", "space_group": "R3", "property": "Bader charges", "method": {"name": "r²SCAN, with Bader's analysis of the density", "program": "our DFT code", "known_error": "In our tests on over 100 crystals, our DFT code's and VASP's mean charges of an element differed by 0.01 e in the median, and by about 0.3 e at most, in perchlorates, where our DFT code's match a calculation with all the electrons."}, "notes": ["A Bader charge is not an oxidation state: in a salt it's usually smaller, and in an alloy it also counts how the atoms share the space.", "Our own script averages the atoms' charges, and gives any maximum of the density on a bond between two like atoms of a non-metal or metalloid to those atoms.", "The values leave out spin–orbit coupling.", "The remaining notes are on the crystal's structure and ground state.", "In a wide-gap oxide of Ti, V, Nb, Ta, Mo or W, the gap in r²SCAN is typically 0 to 15% below the measured edge of absorption, by our tests."], "structure": {"cell": {"a": 5.127, "c": 13.676}, "sites": [["Li", "3a", 0, 0, 0], ["Li", "3a", 0, 0, 0.4943], ["Ta", "3a", 0, 0, 0.2146], ["Sb", "3a", 0, 0, 0.7136], ["O", "9b", 0.0443, 0.3436, 0.7893], ["O", "9b", 0.0456, 0.702, 0.2897]], "relaxed_in": "r²SCAN", "starting_structure": "a calculated one from the Alexandria database"}, "values": {"mean_charges_e": {"Li": 0.9, "Ta": 3.07, "Sb": 3.14, "O": -1.34}, "mean_basin_volumes_Å3": {"Li": 3.0, "Ta": 8.9, "Sb": 8.7, "O": 13.3}}, "ground_state": {"method": "r²SCAN", "program": "our DFT code", "energy_above_hull_meV_per_atom": 9, "magnetic_order": "none"}, "run_times": {"this_property": ["Our DFT code, r²SCAN single point with Bader charges (10 atoms, 432 k-points): 12 s on 4 vCPUs (AMD EPYC)."]}}